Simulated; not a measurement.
{"formula": "C12H10Dy2O16", "space_group": "P-1", "property": "surface energy and band edges", "of": {"face": "(1 -1 0)", "termination": "HO, with H at 0.52 Å and H at 0.64 Å beneath it as cut"}, "method": {"name": "r²SCAN+rVV10 on a slab, with HSE06 for the band edges that are marked so", "program": "our DFT code", "known_error": "In our tests on ten faces, ionisation energies were on average 0.4 eV off in HSE06 and 0.8 in r²SCAN, and up to 1.1 and 1.7 too low (MgO), and seven faces' affinities 0.3 and 0.4 eV off on average, and up to 0.9 and 1.2; the surface energy is untested."}, "notes": ["The band edges are the crystal's own, and leave out the face's states in the gap.", "The cut isn't flat, but goes round some atoms.", "The cut breaks 2.5 Dy–O (2.41 Å) bonds per nm², besides 7.5 H···O (1.70 to 1.87 Å) hydrogen bonds, for the two new faces together.", "The band edges leave out the 4f levels of Dy, which may really lie in the gap and set the ionisation energy or the affinity.", "The slab is bare and stoichiometric. A learned potential (PET-OMat) chose its cut and starting positions, from which r²SCAN+rVV10 relaxed it, with its middle held. A reconstruction may have been missed.", "The remaining notes are on the crystal's structure and ground state.", "Dy is calculated as trivalent, with its 4f electrons held in the core, so their moment and levels are left out. Its PAW file is pslibrary's, regenerated with an added f projector that was set by agreement with VASP.", "The gap in r²SCAN+rVV10 is usually too narrow, but the 4f levels that are left out, above all Pr's and Tb's, can really lie inside a wide gap, and make the real one narrower still."], "caution": "Some of these results are doubtful; see the notes after them.", "values": {"surface_energy_J_per_m2": 0.36, "ionisation_energy_eV": 7.42, "electron_affinity_eV": 3.79, "ionisation_energy_hse06_eV": 8.15, "electron_affinity_hse06_eV": 3.44, "gap_at_face_eV": 3.4, "filled_surface_states_above_valence_top_eV": 0.23, "tensile_surface_stress_averaged_over_directions_N_per_m": 0.7, "outer_atoms_move_out_from_slab_middle_A": {"H": -0.37, "O": -0.3}}, "structure": {"cell": {"a": 6.016, "b": 8.541, "c": 8.862, "alpha": 110.51, "beta": 111.39, "gamma": 90.85}, "sites": [["Dy", "2i", 0.1937, 0.1473, 0.314], ["H", "2i", 0.0155, 0.1622, 0.6003], ["H", "2i", 0.1723, 0.7747, 0.5361], ["H", "2i", 0.2856, 0.8645, 0.9704], ["H", "2i", 0.2493, 0.5187, 0.171], ["H", "2i", 0.3121, 0.7765, 0.7881], ["C", "2i", 0.1808, 0.2061, 0.9361], ["C", "2i", 0.3519, 0.3555, 0.97], ["C", "2i", 0.3624, 0.5109, 0.0979], ["C", "2i", 0.3874, 0.5356, 0.51], ["C", "2i", 0.4919, 0.3439, 0.8714], ["C", "2i", 0.493, 0.8212, 0.2594], ["O", "2i", 0.0226, 0.8227, 0.5106], ["O", "2i", 0.041, 0.1212, 0.7787], ["O", "2i", 0.1802, 0.173, 0.0627], ["O", "2i", 0.1996, 0.8183, 0.8425], ["O", "2i", 0.1909, 0.4385, 0.4275], ["O", "2i", 0.4159, 0.9357, 0.2031], ["O", "2i", 0.4566, 0.1685, 0.5872], ["O", "2i", 0.4245, 0.6904, 0.609]], "relaxed_in": "r²SCAN+rVV10", "starting_structure": "a measured one from the Crystallography Open Database", "slab": {"atoms": 200, "thickness_A": 24.6, "surface_cell": {"a": 8.86, "b": 9.71, "gamma": 112.2}}}, "ground_state": {"method": "r²SCAN+rVV10", "program": "our DFT code", "energy_above_hull_meV_per_atom": 85, "magnetic_order_without_4f_moments": "none"}, "notes_on_the_results": {"notes": ["Relaxing moves H atoms by up to 1.1 Å, so the values are of a face that has rearranged, and may no longer end as it was cut."]}, "run_times": {"this_property": ["The learned potential PET-OMat, first guess at the structure, which DFT may not use (40 atoms): 25 s on 4 vCPUs (AMD EPYC).", "The learned potential PET-OMat, screening and relaxations of candidate slabs, 4 runs: from 5.2 min (at most 128 atoms, 1 face) to 24 min (at most 128 atoms, 12 faces) on 16 vCPUs (AMD EPYC), summing to 48 min.", "Our DFT code, r²SCAN+rVV10 relaxation in a fixed cell, 5 runs (cell with vacuum): from 57 s (80 atoms, 4 k-points, 8 steps) to 2.1 min (200 atoms, 4 k-points, 7 steps) on 16 vCPUs (Intel Xeon), summing to 7.0 min.", "Our DFT code, r²SCAN+rVV10 single point, 10 runs: from 7 s (40 atoms, 45 k-points) to 2.0 min (200 atoms, 9 k-points, cell with vacuum) on 16 vCPUs (Intel Xeon), summing to 6.5 min.", "Our DFT code, r²SCAN+rVV10 single point with band energies, 4 runs: from 7 s (40 atoms, 18 k-points, bands at 1 k-point) to 2.6 min (200 atoms, 9 k-points, bands at 17 k-points, cell with vacuum) on 16 vCPUs (Intel Xeon), summing to 4.3 min.", "Our DFT code, HSE06 single point with band energies (40 atoms, 18 k-points, bands at 3 k-points): 2.9 min on 16 vCPUs (Intel Xeon).", "Our DFT code, HSE06 single point (120 atoms, 4 k-points, cell with vacuum): 43 min on 32 vCPUs (Intel Xeon).", "Our DFT code, HSE06 single point (80 atoms, 4 k-points, cell with vacuum): 92 min on 16 vCPUs (Intel Xeon).", "Together these used 66 vCPU-hours.", "These runs were for 3 cuts of its faces together."]}}